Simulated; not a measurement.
{"formula": "MgSiP2", "space_group": "I-42d", "property": "lattice thermal conductivity", "of": {"temperature_K": 600}, "method": {"name": "the phonons' Boltzmann equation with three-phonon, four-phonon and isotope scattering, and wave-like tunnelling between branches, on forces from r²SCAN", "program": "The DFT code, phono3py 4.13 and FourPhonon 1.3, with our own scripts for the force constants", "known_error": "In our test of r²SCAN near 300 K on 44 crystals that are bonded in three dimensions, it lay typically 13% above single crystals' measured values and 50% above polycrystals', and one in ten was off by a factor of 2."}, "notes": ["The crystal is taken as perfectly ordered, and any mixing of its elements on one kind of site, as in a solid solution, would usually lower the conductivity, and greatly if their masses differ widely.", "The conductivity is a mean over directions, for the perfect lattice as it is at 0 K, whether or not that survives to this temperature.", "The force constants were fitted to the forces in 140 randomly displaced supercells, with Born charges found by perturbation theory with r²SCAN.", "The strongest bonds set the cubic forces' share, which says little of a loosely held atom.", "The carriers' medians are weighted by the heat that each mode carries, and that of the free path needn't be the product of the other two. These medians follow whichever modes still carry the heat, so more scattering can raise them.", "Branches are counted from the lowest at each wavevector.", "The phonons' mesh has 1,210 wavevectors, and a listed mode's share of the heat is that of all its equivalent wavevectors together. The modes nearest Γ also stand for the longer waves that the mesh misses, so their shares, and those of the lowest frequencies, depend on the mesh.", "Tunnelling between branches is in the conductivity, and is left out of the shares of the heat and of the medians. Tunnelling isn't calculated again for any figure in grains, with one isotope or without four-phonon scattering.", "The grains' walls are taken to scatter every phonon.", "Wavevectors q are in the reciprocal axes of the conventional cell.", "The remaining notes are on the crystal's structure and ground state.", "The gap in r²SCAN is typically 20 to 30% too narrow, by our tests."], "structure": {"cell": {"a": 5.721, "c": 10.195}, "sites": [["Mg", "4a", 0, 0, 0], ["Si", "4b", 0, 0, 0.5], ["P", "8d", 0.2927, 0.25, 0.125]], "relaxed_in": "r²SCAN", "starting_structure": "a calculated one from the Open Quantum Materials Database"}, "values": {"conductivity_W_per_m_K": 12, "conductivity_by_axis_W_per_m_K": {"a": 12, "b": 12, "c": 12}, "isotopically_pure_conductivity_W_per_m_K": 12, "conductivity_in_100_nm_grains_W_per_m_K": 6.7, "lattice_thermal_diffusivity_mm2_per_s": 6.2, "isochoric_heat_capacity_MJ_per_m3_K": 1.89, "heat_carriers": {"median_free_path_nm": 83, "median_speed_km_per_s": 4.0, "median_lifetime_ps": 16, "percent_of_heat_capacity_that_carries_half_the_heat": 0.87}, "frequency_below_which_heat_is_carried_cm-1": {"50%": 72, "90%": 199}, "percent_of_heat_by_frequency_cm-1": {"0 to 50": 29, "50 to 100": 41, "100 to 150": 12, "150 to 200": 8, "200 to 250": 4, "250 to 300": 3, "over 300": 2}, "percent_of_heat_by_branch": {"1": 27, "2": 28, "3": 22, "4": 2, "5": 3, "6": 2, "7 to 24": 15}, "modes_that_carry_the_most_heat": [{"branch": 3, "at": "q = (1/11, 0, 1/5)", "equivalent_wavevectors": 8, "frequency_cm-1": 65, "speed_km_per_s": 7.6, "lifetime_ps": 31, "percent_of_heat": 4.3}, {"branch": 3, "at": "q = (1/11, 0, 0)", "equivalent_wavevectors": 4, "frequency_cm-1": 40, "speed_km_per_s": 7.5, "lifetime_ps": 56, "percent_of_heat": 3.7}, {"branch": 2, "at": "q = (1/11, 0, 0)", "equivalent_wavevectors": 4, "frequency_cm-1": 26, "speed_km_per_s": 4.8, "lifetime_ps": 99, "percent_of_heat": 2.6}, {"branch": 1, "at": "q = (1/11, 0, 0)", "equivalent_wavevectors": 4, "frequency_cm-1": 21, "speed_km_per_s": 3.9, "lifetime_ps": 140, "percent_of_heat": 2.5}, {"branch": 2, "at": "q = (1/11, 0, 1/5)", "equivalent_wavevectors": 8, "frequency_cm-1": 40, "speed_km_per_s": 4.7, "lifetime_ps": 47, "percent_of_heat": 2.4}, {"branch": 2, "at": "q = (1/11, 1/11, 1/5)", "equivalent_wavevectors": 8, "frequency_cm-1": 42, "speed_km_per_s": 4.1, "lifetime_ps": 62, "percent_of_heat": 2.1}, {"branch": 3, "at": "q = (1/11, 1/11, 1/5)", "equivalent_wavevectors": 8, "frequency_cm-1": 80, "speed_km_per_s": 7.6, "lifetime_ps": 16, "percent_of_heat": 1.9}, {"branch": 1, "at": "q = (2/11, 1/11, 1/5)", "equivalent_wavevectors": 16, "frequency_cm-1": 47, "speed_km_per_s": 4.4, "lifetime_ps": 28, "percent_of_heat": 1.9}], "heat_capacity_weighted_anharmonic_linewidth_percent_of_frequency": 1.4, "cubic_forces_at_classical_thermal_displacements_percent_of_harmonic": 23, "four_phonon_percent_of_heat_carrying_phonons_scattering": 13, "tunnelling_percent_of_conductivity": 3}, "ground_state": {"method": "r²SCAN", "program": "dft", "energy_above_hull_meV_per_atom": 0, "magnetic_order": "none"}, "notes_on_the_results": {"notes": ["The conductivity would be 15% higher without four-phonon scattering, and 1% lower in the relaxation-time approximation.", "Our own correction for the longest sound waves, which phono3py's mesh samples poorly, gives 12% of the conductivity.", "A separate calculation of its harmonic spectrum, by frozen waves, found no imaginary mode at its own wavevectors."]}, "run_times": {"this_property": ["Drawing of randomly displaced supercells: 2 s on 4 vCPUs (AMD EPYC).", "r²SCAN single point, 60 runs: from 5 s (40 atoms, 9 k-points) to 16 s (40 atoms, 12 k-points) on 16 vCPUs, summing to 9.6 min.", "r²SCAN single point, 84 runs: from 7 s (24 atoms, 12 k-points) to 39 s (40 atoms, 2×2×2 k-mesh) on 4 vCPUs, summing to 22 min.", "r²SCAN DFPT permittivity and Born charges with their ground state (8 atoms, 5×5×5 k-mesh, 6×6×6 k-mesh for the field's response in a reduced basis): 29 s on 16 vCPUs (AMD EPYC).", "phono3py and FourPhonon, phonon Boltzmann transport with three-phonon scattering and randomly sampled four-phonon processes, after a fit of force constants to given forces (8 atoms, 1,210 three-phonon q-points): 2.6 min on 16 vCPUs (Intel Xeon).", "Together these used 4.9 vCPU-hours."]}}